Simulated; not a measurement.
{"formula": "NaCaLaF6", "space_group": "P3", "property": "elastic stiffness", "method": {"name": "r²SCAN, from the stresses under strains of about 1% with the atoms relaxed, at 0 K", "program": "dft", "known_error": "In our tests of r²SCAN on semiconductors and insulators without moments, the bulk modulus was typically 6% from the measured one (167 crystals), and the shear modulus 4%, mostly too high (57)."}, "notes": ["The constants are the independent ones, in Voigt's notation, with x along a and y in the plane of a and b.", "The first three moduli are a polycrystal's, as Hill's means of Reuss's and Voigt's bounds, and they give the sound speeds and the Debye temperature. The hydrostatic bulk modulus is a single crystal's, in the limit of zero pressure. The minimum conductivity is Cahill's estimate of what vibrations alone would carry in the same solid fully disordered, at high temperature, and isn't the crystal's.", "An elastically stable crystal can still have unstable vibrations.", "The remaining notes are on the crystal's structure and ground state.", "The gap of a halide in r²SCAN is typically 25 to 35% too narrow, by our tests."], "structure": {"cell": {"a": 6.055, "c": 3.758}, "sites": [["Na", "1a", 0, 0, 0], ["Ca", "1b", "1/3", "2/3", 0.2364], ["La", "1c", "2/3", "1/3", 0.7195], ["F", "3d", 0.0871, 0.7022, 0.7325], ["F", "3d", 0.3886, 0.0794, 0.2222]], "relaxed_in": "r²SCAN", "starting_structure": "a calculated one from the Materials Project"}, "values": {"bulk_modulus_GPa": 78.7, "shear_modulus_GPa": 39.8, "young_modulus_GPa": 102, "poisson_ratio": 0.28, "elastically_stable": true, "elastic_constants_GPa": {"C11": 123, "C12": 49.5, "C13": 56.4, "C33": 140, "C44": 44.3, "C14": -1.5, "C15": 1.6}, "density_g_per_cm3": 4.4, "hydrostatic_bulk_modulus_GPa": 78.3, "bulk_modulus_bounds_GPa": [78.3, 79.0], "shear_modulus_bounds_GPa": [39.5, 40.0], "universal_anisotropy_index": 0.06, "bulk_over_shear_modulus": 1.98, "young_moduli_along_x_y_z_GPa": [92.9, 92.9, 103], "linear_compressibilities_along_x_y_z_per_TPa": [4.71, 4.71, 3.34], "longitudinal_sound_speed_km_per_s": 5.47, "transverse_sound_speed_km_per_s": 3.01, "mean_sound_speed_km_per_s": 3.35, "debye_temperature_K": 422, "minimum_lattice_thermal_conductivity_W_per_m_K": 1.1}, "ground_state": {"method": "r²SCAN", "program": "dft", "energy_above_hull_meV_per_atom": 1, "magnetic_order": "none"}, "run_times": {"this_property": ["r²SCAN relaxation in a fixed cell for the elastic constants, 4 runs (9 atoms, 162 k-points, 4 steps): 16 to 27 s each on 16 vCPUs (Intel Xeon), summing to 81 s.", "r²SCAN relaxation in a fixed cell for the elastic constants (9 atoms, 162 k-points, 1 step): 10 s on 4 vCPUs (Intel Xeon).", "Together these used 22 vCPU-minutes."]}}